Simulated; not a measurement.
{"formula": "InGaN2", "space_group": "I-42d", "property": "effective masses", "method": {"name": "r²SCAN without spin–orbit coupling or phonons, as the bare bands' conductivity masses, averaged over each edge's carriers at 300 K", "program": "The DFT code and BoltzTraP2 26.3.1"}, "notes": ["A carrier's mass is the harmonic mean over directions.", "The distance to the next band is the least at one k-point, among the states within 0.1 eV of the edge."], "caution": "Some of these results are doubtful; see the notes after them.", "values": {"electron_mass_mₑ": 0.097, "electron_masses_by_direction_mₑ": {"in the ab plane": 0.098, "along c": 0.095}, "electron_density_of_states_mass_mₑ": 0.09, "effective_density_of_conduction_states_at_300_K_per_cm3": 6.8e+17, "conduction_bottom_at": "Γ", "distance_to_the_next_conduction_band_eV": 2.53, "hole_mass_mₑ": 0.94, "hole_masses_by_direction_mₑ": {"in the ab plane": 0.96, "along c": 0.9}, "hole_density_of_states_mass_mₑ": 1.5, "effective_density_of_valence_states_at_300_K_per_cm3": 4.8e+19, "valence_top_at": "Γ", "distance_to_the_next_valence_band_eV": 0.0}, "structure": {"cell": {"a": 4.77, "c": 9.366}, "sites": [["In", "4a", 0, 0, 0], ["Ga", "4b", 0, 0, 0.5], ["N", "8d", 0.2862, 0.25, 0.125]], "relaxed_in": "r²SCAN", "starting_structure": "a calculated one from the Alexandria database"}, "ground_state": {"method": "r²SCAN", "program": "dft", "energy_above_hull_meV_per_atom": 33, "magnetic_order": "none"}, "notes_on_the_results": {"notes": ["The gap of these bands, 0.77 eV, is well under HSE06's with spin–orbit coupling, 1.51, so a light band's mass is probably too light.", "The remaining notes are on the crystal's structure and ground state.", "At its size, the gap in r²SCAN is typically 20 to 40% too narrow, by our tests, and can be under half the real one."], "on_the_method": {"known_error": "These bands' gap is far from HSE06's, which our tests don't cover, and a light band's mass can then be off by a factor of two or more."}}, "run_times": {"this_property": ["r²SCAN single point with band energies, 4 runs (8 atoms, 200 k-points): from 6 s (bands at 50 k-points) to 30 s (bands at 252 k-points) on 4 vCPUs (AMD EPYC), summing to 86 s.", "r²SCAN single point with band energies, 2 runs (8 atoms, 200 k-points, bands at 320 k-points): 9 to 12 s each on 16 vCPUs (AMD EPYC).", "BoltzTraP2, band interpolation and Boltzmann transport (8 atoms, 4 bands, 588 irreducible k-points): 20 s on 4 vCPUs (AMD EPYC).", "Together these used 13 vCPU-minutes."]}}